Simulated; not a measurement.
{"material": "amorphous Hf₈₂Si₁₈ oxide", "nominal_atomic_percent": {"Hf": 27.33, "O": 66.67, "Si": 6.0}, "how_its_cells_were_made": "The learned potential PET-MAD-S 1.6 cooled 6 melts of about 100 atoms (starting temperature 3900 to 4400 K) at 87 to 98 K/ps, with its pressure corrected to DFT's, to 45% of their starting temperature, and then to 300 K in a few ps. VASP, in r²SCAN+rVV10 without spin, then relaxed each glass's atoms and volume at 0 K. Springs kept the hot anions from pairing. So fast a quench leaves more disorder than a real glass has, and the composition may really crystallise or unmix.", "cell": "Number 3 of 6. One cell's values scatter about the glass's.", "atoms_in_the_cell": {"Hf": 27, "O": 66, "Si": 6}, "structure": {"method": "A learned potential's quench, last relaxed in r²SCAN+rVV10 by our DFT code.", "cubic_cell_side_angstrom": 10.736, "positions_angstrom": {"Hf": [[7.99, 7.33, 9.44], [8.59, 6.51, 2.18], [6.68, 2.44, 5.59], [0.26, 8.0, 10.24], [3.48, 5.74, 6.2], [1.03, 2.62, 6.63], [4.0, 3.89, 3.22], [1.45, 0.68, 9.91], [7.96, 1.25, 10.2], [9.34, 4.5, 10.25], [6.79, 4.29, 8.2], [9.83, 10.54, 7.83], [3.25, 9.25, 1.88], [4.75, 7.27, 9.65], [5.72, 10.18, 4.02], [0.61, 4.87, 3.92], [6.65, 9.85, 7.27], [5.64, 4.61, 0.52], [9.99, 1.53, 4.41], [9.34, 5.23, 6.4], [4.09, 3.05, 8.2], [4.47, 1.42, 0.49], [9.53, 8.28, 5.34], [1.89, 8.3, 7.36], [7.7, 3.43, 2.41], [6.4, 9.58, 0.99], [9.39, 9.81, 2.32]], "O": [[2.92, 10.72, 0.48], [2.49, 10.04, 6.75], [9.39, 2.95, 0.94], [10.57, 6.29, 5.16], [4.62, 8.69, 0.31], [7.75, 4.94, 0.85], [8.45, 9.55, 6.52], [7.28, 9.82, 2.88], [4.85, 10.71, 7.44], [8.62, 5.52, 8.5], [3.28, 1.8, 9.56], [8.08, 2.23, 4.0], [2.28, 7.71, 2.57], [1.29, 9.41, 9.19], [5.93, 8.53, 5.28], [4.31, 5.99, 0.36], [3.89, 0.37, 4.89], [10.38, 3.59, 5.28], [5.98, 0.34, 10.36], [4.93, 4.83, 7.38], [3.56, 7.21, 8.09], [1.33, 1.39, 4.93], [4.71, 6.11, 4.64], [5.94, 4.39, 2.59], [4.2, 3.29, 1.24], [2.3, 7.2, 5.8], [6.91, 6.87, 3.28], [6.32, 5.89, 9.49], [7.37, 7.81, 0.62], [3.08, 2.15, 3.14], [0.3, 3.07, 2.97], [2.4, 5.13, 2.59], [3.15, 1.96, 6.75], [5.94, 2.49, 7.44], [0.1, 8.97, 6.7], [8.38, 6.95, 6.29], [9.5, 6.55, 0.01], [6.38, 8.39, 8.7], [8.14, 3.15, 9.3], [2.35, 4.37, 5.15], [7.8, 0.34, 8.37], [2.17, 10.37, 3.12], [10.16, 0.94, 2.32], [9.37, 8.66, 9.04], [4.83, 8.45, 3.12], [7.69, 4.08, 6.34], [5.43, 3.4, 9.67], [8.89, 4.87, 3.27], [5.15, 3.05, 4.67], [1.15, 2.05, 0.58], [8.25, 10.42, 0.7], [9.88, 1.38, 6.43], [0.04, 4.27, 7.61], [4.92, 0.04, 2.13], [0.04, 9.12, 1.06], [1.01, 1.27, 8.04], [9.35, 8.0, 3.26], [6.79, 2.29, 1.01], [0.85, 6.65, 8.43], [6.58, 0.43, 5.51], [0.17, 6.04, 2.24], [9.73, 10.26, 4.32], [9.98, 0.71, 9.71], [1.75, 6.85, 0.24], [0.58, 4.5, 10.06], [2.45, 4.39, 8.01]], "Si": [[0.0, 2.28, 1.61], [2.56, 0.91, 3.97], [1.07, 5.05, 8.64], [3.61, 0.38, 6.55], [5.63, 7.35, 4.1], [1.72, 6.43, 1.8]]}}, "density": {"method": "The volume that VASP's r²SCAN+rVV10 gave after the learned potential's quench.", "known_error": "It was 4% from the measured density (root mean square) in 45 oxide glasses and dense films.", "g_per_cm3": 8.11}, "thermal_conductivity": {"method": "Calculated by the harmonic theory of Allen and Feldman, in r²SCAN+rVV10 without spin, by our plane-wave PAW DFT code. That relaxed the cell's atoms again at its volume, to 0.003 eV/Å, and found its force constants by perturbation theory, at 500 eV and Γ. They were interpolated to 4×4×4 wavevectors, with the long-ranged forces of the Born charges. A mode's diffusivity sums its couplings to the others by the heat flux, and we gave that sum's delta function a Gaussian's standard deviation of 1.2 meV, which is four spacings of the lower half of the modes. The modes have Bose–Einstein statistics, and the structure is frozen at every temperature. Anharmonicity, the long free paths of sound waves, any electrons' heat and a film's interfaces are left out.", "known_error": "It usually reads low, and it failed its check on films. For about 55 bulk oxide glasses at room temperature, it gave a median 0.8 of the measured value, and 0.65 to 1.1 for eight in ten. About a quarter of those were measured as diffusivities, which we multiplied by our own heat capacities. For 19 oxide and nitride films the median was 0.8 too, but that range was 0.5 to 1.6, and it predicted the changes between one laboratory's films no better than assuming none. In–Zn and In–Ga–Zn oxides read 0.45 to 0.75, and no oxide of Hf or Zr could be checked. Other temperatures are nearly unchecked, and the cold values can be much lower still, as Si₃N₄'s was at 100 K.", "at_300_k_w_per_m_k": 0.742, "along_x_y_and_z_at_300_k_w_per_m_k": [0.72, 0.777, 0.729], "by_temperature_w_per_m_k": {"100 K": 0.38, "150 K": 0.513, "200 K": 0.613, "250 K": 0.688, "300 K": 0.742, "400 K": 0.811, "500 K": 0.85, "600 K": 0.874}}, "dielectric_response": {"method": "Perturbation theory in r²SCAN+rVV10 by our DFT code, on a shifted 2×2×2 mesh, with the ions' part from the harmonic modes at Γ. One soft mode can dominate that part in a cell.", "known_error": "These weren't themselves checked against measurements. In 356 oxide cells both constants were a median 2% above those of a method in VASP, whose static constant erred by about 25% against measured oxides. That one was 1.6 to 1.8 times too high for five of nine films with much La or Zr, and only 0.4 to 0.6 of the four highest measured constants, those of Nb₂O₅, SrTa₂O₆, LaLuO₃ and a bismuth borate.", "electronic_dielectric_constant": 3.95, "static_dielectric_constant": 17.8, "mean_born_charges_e": {"Hf": 4.89, "O": -2.33, "Si": 3.66}}, "run_times": ["r²SCAN+rVV10 relaxation, perturbation theory with a field and Allen–Feldman sums in our DFT code (99 atoms): 768 s on 16 vCPUs (AMD EPYC)."]}